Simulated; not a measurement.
{"formula": "Pb2ZrTiO6", "space_group": "P4mm", "property": "lattice thermal conductivity", "of": {"temperature_K": 600}, "method": {"name": "the phonons' Boltzmann equation with three-phonon, four-phonon and isotope scattering, and wave-like tunnelling between branches, on forces from r²SCAN", "program": "The DFT code, phono3py 4.13 and FourPhonon 1.3, with our own scripts for the force constants", "known_error": "In our tests near 300 K, some in PBEsol, crystals that were too anharmonic for this method or had imaginary modes came out at 0.3 to 4 times the measured value."}, "notes": ["Zr and Ti are ordered here on sites with like surroundings, over which a real sample may mix them at random. The conductivity is the ordered model's. Scattering by disorder is left out, so the disordered alloy's may be several times lower, above all where it mixes unlike masses.", "Wavevectors q are in the reciprocal axes of the conventional cell.", "The vibrations are calculated without spin–orbit coupling, which can shift them with such heavy atoms.", "The remaining notes are on the crystal's structure and ground state.", "The gap in r²SCAN is typically 20 to 30% too narrow, by our tests.", "With spin–orbit coupling a gap in r²SCAN is usually too narrow, so it needn't be nearer the real one than the gap without."], "caution": "Some of these results are doubtful; see the notes after them.", "structure": {"cell": {"a": 5.646, "c": 4.324}, "sites": [["Pb", "2c", 0.5, 0, 0], ["Zr", "1a", 0, 0, 0.4384], ["Ti", "1b", 0.5, 0.5, 0.4486], ["O", "1a", 0, 0, 0.8948], ["O", "1b", 0.5, 0.5, 0.8516], ["O", "4d", 0.2584, 0.2584, 0.3537]], "relaxed_in": "r²SCAN", "starting_structure": "a calculated one from the Materials Project"}, "values": {"conductivity_W_per_m_K": null}, "ground_state": {"method": "r²SCAN", "program": "dft", "energy_above_hull_meV_per_atom": 21, "magnetic_order": "none"}, "notes_on_the_results": {"notes": ["The conductivity isn't settled, since at 600 K the calculated widths of its phonons are on average 24.1% of their frequencies, counting none as over 100%, and we trust this perturbation theory only up to 8%. Without four-phonon scattering, whose calculated rates are unsure once they are so high, the mean width would be 14.6%. The fitted force constants give no imaginary phonon.", "The solution itself came to 1.14 W/(m K), as a mean over directions. That and the figures below may be far off, and count as no values. In our tests, crystals that were too anharmonic mostly came out at 0.4 to 0.9 times their measured conductivities, but CuI at 4 times. The force constants were fitted to the forces in 128 randomly displaced supercells, with Born charges found by perturbation theory with r²SCAN.", "By direction, the solution came to 1.23 W/(m K) in the plane of a and b, and 0.96 along c.", "The heat capacity is 2.84 MJ/(m³ K). In displacements as large as classical thermal motion's, the cubic forces are 21% of the harmonic ones. The strongest bonds set that figure, which says little of a loosely held atom. Over all the modes, most of which carry little heat, the phonons' widths are on average 24.1% of their frequencies, and would be 14.6% without four-phonon scattering. Four-phonon collisions make 37% of the scattering of those that carry the heat.", "Half of the heat is carried by phonons below 186 cm⁻¹, and nine tenths below 644, in a spectrum that reaches 852. Half is carried by free paths of over 0.36 nm, in modes that hold 12% of the heat capacity. Half is carried by phonons that are faster than 2.4 km/s, and half by those that live longer than 0.15 ps. These medians follow whichever modes still carry the heat, so more scattering can raise them.", "By frequency, in steps of 100 cm⁻¹ from zero, the shares of the heat are 32, 21, 14, 11, 7, 2, 5 and 6%, with 2% above 800. By branch, counted from the lowest at each wavevector, the first 6 carry 7, 7, 7, 3, 5 and 2%, and the other 24 together 69%.", "These are the 8 modes with the largest shares of the heat on this mesh of 891 wavevectors, each with its number of equivalent wavevectors, its frequency, speed and lifetime, and their joint share: branch 1 at q = (1/9, 0, 1/11), ×8, 12 cm⁻¹, 3.1 km/s, 2.3 ps, 2.6%; branch 1 at q = (1/9, 1/9, 1/11), ×8, 20 cm⁻¹, 3.5 km/s, 2.0 ps, 2.4%; branch 3 at q = (0, 0, 1/11), ×2, 31 cm⁻¹, 4.2 km/s, 2.1 ps, 1.3%; branch 3 at q = (1/9, 0, 0), ×4, 35 cm⁻¹, 4.7 km/s, 0.71 ps, 1.0%; branch 4 at q = (1/9, 1/9, 0), ×4, 46 cm⁻¹, 3.8 km/s, 1.3 ps, 1.0%; branch 1 at q = (1/9, 0, 0), ×4, 18 cm⁻¹, 2.2 km/s, 3.3 ps, 1.0%; branch 2 at q = (1/9, 0, 0), ×4, 18 cm⁻¹, 2.8 km/s, 1.9 ps, 0.9%; branch 2 at q = (2/9, 1/9, 1/11), ×16, 36 cm⁻¹, 2.8 km/s, 0.67 ps, 0.9%. The modes nearest Γ also stand for the longer waves that the mesh misses, so their shares, and those of the lowest frequencies, depend on the mesh. The four-phonon rates are sampled at random, so the lifetime and share of a mode that is scattered mostly that way can be far off.", "It would be 33% higher without four-phonon scattering, the same with one isotope of each element, and the same by relaxation times, which treat every collision as resisting the flow. Tunnelling between modes gives 66% of it, or 0.76 W/(m K), which is left out of the shares of the heat above. Tunnelling isn't calculated again for any figure in grains, with one isotope or without four-phonon scattering. In grains of 100 nm, whose walls scatter every phonon, it is 1.13 W/(m K), or 99% as much.", "At 600 K its phonons are strongly damped. Heat then also shifts their frequencies, which is left out, and can change the value by a third or more.", "A separate calculation of its harmonic spectrum, by frozen waves, found no imaginary mode at its own wavevectors."]}, "run_times": {"this_property": ["Drawing of randomly displaced supercells: 2 s on 4 vCPUs (AMD EPYC).", "r²SCAN single point, 108 runs: from 7 s (30 atoms, 9 k-points) to 25 s (50 atoms, 6 k-points) on 4 vCPUs (AMD EPYC), summing to 31 min.", "r²SCAN single point, 24 runs (50 atoms): from 9 s (2×2×2 k-mesh) to 14 s (12 k-points) on 16 vCPUs (AMD EPYC), summing to 4.2 min.", "r²SCAN DFPT permittivity and Born charges with their ground state (10 atoms, 72 k-points, further k-points of its own for the field's response): 14 s on 4 vCPUs (AMD EPYC).", "phono3py and FourPhonon, phonon Boltzmann transport with three-phonon scattering and randomly sampled four-phonon processes, after a fit of force constants to given forces (10 atoms, 891 three-phonon q-points): 1.9 min on 16 vCPUs (AMD EPYC).", "Together these used 3.7 vCPU-hours."]}}